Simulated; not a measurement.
{"formula": "Ca2ZnF6", "space_group": "P2_1/c", "property": "electric field gradients and quadrupole couplings", "method": {"name": "r²SCAN", "program": "dft", "known_error": "In our tests on 74 crystals, 83 quadrupole couplings of various elements lay typically 10% from the measured ones, and within 25% four times in five, though small ones can be far off."}, "notes": ["The gradients are for atoms at rest. Vzz is the tensor's principal value of largest size. A coupling is the size of eQVzz/h, for the isotope's tabulated quadrupole moment Q (Stone, IAEA, INDC(NDS)-0833, 2021). A site's number counts its element's sites in the structure's order.", "The remaining notes are on the crystal's structure and ground state.", "The gap of a halide in r²SCAN is typically 25 to 35% too narrow, by our tests."], "caution": "Some of these results are doubtful; see the notes after them.", "structure": {"cell": {"a": 5.456, "b": 5.793, "c": 8.961, "beta": 119.14}, "sites": [["Ca", "4e", 0.3095, 0.0907, 0.767], ["Zn", "2a", 0, 0, 0], ["F", "4e", 0.0593, 0.083, 0.2282], ["F", "4e", 0.2621, 0.7176, 0.0989], ["F", "4e", 0.355, 0.1728, 0.0538]], "relaxed_in": "r²SCAN", "starting_structure": "a calculated one from the Alexandria database"}, "values": {"sites": {"Ca": {"Vzz_1e21_V_per_m2": 2.74, "asymmetry": 0.67, "isotope": "43Ca", "quadrupole_coupling_size_MHz": 2.7, "highest_NQR_line_MHz": 0.552}, "Zn": {"Vzz_1e21_V_per_m2": 2.75, "asymmetry": 0.96, "Vzz_axis": "at 90° to its shortest bond (to F)", "isotope": "67Zn", "quadrupole_coupling_size_MHz": 8.13, "highest_NQR_line_MHz": 2.16}, "F1": {"Vzz_1e21_V_per_m2": -4.35, "asymmetry": 0.93}, "F2": {"Vzz_1e21_V_per_m2": 4.76, "asymmetry": 0.82}, "F3": {"Vzz_1e21_V_per_m2": -2.88, "asymmetry": 0.95}}}, "ground_state": {"method": "r²SCAN", "program": "dft", "energy_above_hull_meV_per_atom": 76, "magnetic_order": "none"}, "notes_on_the_results": {"notes": ["Where the asymmetry is near 1, Vzz's sign and axis say little."]}, "run_times": {"this_property": ["r²SCAN single point with electric field gradients (18 atoms, 168 k-points): 7 s on 16 vCPUs (AMD EPYC)."]}}